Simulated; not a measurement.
{"formula": "Ba3Tb2P4S16", "space_group": "Pbcn", "property": "the band gap in LAK, TASK, mTASK or HLE17, semilocal stand-ins for a hybrid", "method": {"name": "a meta-GGA made for gaps, starting from the crystal as relaxed in r²SCAN", "program": "VASP 6.6.1", "settings": {"functional": "HLE17"}, "run_in": "HLE17", "in_general": "Each meta-GGA is self-consistent on the ground state's structure and magnetic order, without spin–orbit coupling. Against measured gaps, our mean signed errors for s–p semiconductors and for insulators over 4.5 eV were: TASK +0.1 and −0.5 eV, mTASK +0.4 and +0.5, LAK −0.2 and −2.4, HLE17 −0.3 and −1.7, and r²SCAN −0.6 and −2.5. All were low for oxides with empty d shells, and TASK averaged −0.7 in oxides and fluorides. VASP gives the levels, and our own scripts find the band edges. Any check in GPAW calls Libxc through a wrapper of our own for LAK and HLE17, and makes some of its PAW files afresh.", "caveats": ["HLE17's authors scaled its exchange and correlation empirically, partly to match semiconductors' measured band gaps, and this crystal may have been among those used.", "Our PAW files hold the 4f electrons of Tb in the core, as those of a trivalent ion, so its 4f moments and levels are left out unless a method treats that shell by name."]}, "structure": {"cell": {"a": 19.291, "b": 10.359, "c": 12.725}, "sites": [["Ba", "4c", 0, 0.1171, 0.25], ["Ba", "8d", 0.2272, 0.2107, 0.6082], ["Tb", "8d", 0.0735, 0.372, 0.8875], ["P", "8d", 0.1028, 0.4956, 0.1399], ["P", "8d", 0.131, 0.0625, 0.9515], ["S", "8d", 0.017, 0.388, 0.0996], ["S", "8d", 0.0322, 0.1192, 0.9147], ["S", "8d", 0.0688, 0.3204, 0.6691], ["S", "8d", 0.1467, 0.0695, 0.1119], ["S", "8d", 0.1498, 0.1151, 0.3943], ["S", "8d", 0.152, 0.4342, 0.2691], ["S", "8d", 0.1677, 0.4945, 0.5147], ["S", "8d", 0.1918, 0.2076, 0.8865]], "relaxed_in": "r²SCAN", "starting_structure": "a measured one from the Crystallography Open Database"}, "values": {"band_gap_in_HLE17_in_eV": 2.73, "excess_of_the_least_direct_gap_over_the_band_gap_in_HLE17_in_eV": 0}, "notes_on_the_results": {"notes": ["Band gap in HLE17, by VASP, on the structure that r²SCAN gave: 2.73 eV, direct, at a point near k = (0, 0, 0.17). Here k is in the reciprocal axes of the conventional cell.", "Band gap in r²SCAN itself, by our DFT code in the ground state: 2.73 eV, indirect, from Γ to a point near k = (0.06, 0.19, 0.21)."]}, "run_times": {"this_calculation": ["VASP, HLE17 ground state and band-edge search (100 atoms, 4 k-points): 7.9 h on 60 vCPUs (AMD EPYC)."]}}